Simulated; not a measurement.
{"formula": "Cs2SnP2Se6", "space_group": "P2_1/c", "property": "relaxed structure and formation energy", "method": {"name": "r²SCAN+rVV10", "program": "dft", "known_error": "On compounds with a large volume per atom in our tests, it missed measured formation enthalpies by 0.06 eV per atom and volumes by 1.7% on average. Its competing phases and elements may have used any of our builds. Put on one zero, their energies agreed within 0.13 meV per atom in nine of ten, but about one magnetic run in fifty ended in another state."}, "notes": ["A learned potential took the relaxation's first steps, and DFT finished it. No distortion of lower symmetry was looked for, except any that an order of spins or orbitals brings, so the crystal may be unstable against one.", "The values with spin–orbit coupling rest on a further run, with no atom moved. All the others leave it out.", "The hull is built from a list of measured and predicted phases of these elements, in the same method. Most of those were relaxed by a learned potential and then loosely by DFT, which in a few left the potential's cell as it was.", "A label such as Cs1 counts that element's sites, in the structure's order.", "Our list of phases has no other structure of this formula, so none was compared.", "The gap in r²SCAN+rVV10 is typically 20 to 30% too narrow, by our tests."], "structure": {"cell": {"a": 10.08, "b": 12.77, "c": 11.274, "beta": 94.26}, "sites": [["Cs", "4e", 0.1093, 0.1628, 0.1012], ["Cs", "4e", 0.3426, 0.6549, 0.8418], ["Sn", "4e", 0.2871, 0.0254, 0.7242], ["P", "4e", 0.0165, 0.0408, 0.4125], ["P", "4e", 0.4684, 0.5797, 0.4648], ["Se", "4e", -0.0038, 0.582, 0.7743], ["Se", "4e", 0.1532, 0.65, 0.1138], ["Se", "4e", 0.2073, 0.1163, 0.4279], ["Se", "4e", 0.2484, 0.564, 0.4421], ["Se", "4e", 0.4621, 0.1976, 0.91], ["Se", "4e", 0.4559, 0.0946, 0.2106]], "relaxed_in": "r²SCAN+rVV10", "before_relaxation": {"source": "a measured one from the Crystallography Open Database", "space_group": "P2_1/c", "cell": {"a": 10.23, "b": 12.99, "c": 10.95, "beta": 94.53}, "sites": [["Cs", "4e", 0.114, 0.1658, 0.0978], ["Cs", "4e", 0.3426, 0.6563, 0.8407], ["Sn", "4e", 0.2774, 0.0184, 0.7303], ["P", "4e", 0.022, 0.0396, 0.4123], ["P", "4e", 0.4707, 0.5792, 0.4663], ["Se", "4e", 0.0004, 0.5792, 0.7695], ["Se", "4e", 0.1366, 0.6526, 0.1178], ["Se", "4e", 0.2126, 0.1068, 0.4346], ["Se", "4e", 0.2551, 0.5718, 0.4591], ["Se", "4e", 0.4426, 0.1911, 0.9076], ["Se", "4e", 0.4643, 0.094, 0.217]]}}, "values": {"formation_energy_eV_per_atom": -0.719, "energy_above_hull_meV_per_atom": 0, "cohesive_energy_eV_per_atom": 3.29, "band_gap_eV": 2.21, "gap_is_direct": true, "least_direct_gap_eV": 2.21, "density_g_per_cm3": 4.22, "volume_Å3_per_atom": 32.89, "magnetic_order": "none", "formation_energy_with_spin_orbit_eV_per_atom": -0.716, "band_gap_with_spin_orbit_eV": 2.2, "least_direct_gap_with_spin_orbit_eV": 2.21, "dimensions_of_bonding": 3, "is_polar": false, "nearest_neighbours_Å": {"P–Se": 2.15, "Sn–Se": 2.76, "Cs–Se": 3.61}, "neighbours": {"Cs1": "11 Se at 3.61 to 4.41 Å [1 more Se at 5.11 Å]", "Cs2": "9 Se at 3.61 to 3.97 Å [1 more Se at 4.68 Å]", "Sn": "5 Se (4 at 2.76 to 3.05 and 1 at 3.43 Å) [1 more Se at 3.57 Å]", "P1 and P2": "3 Se at 2.15 to 2.22 Å and 1 P at 2.26 to 2.28 Å", "Se1": "1 P at 2.21 Å, 1 Sn at 2.95 Å (P–Se–Sn 82°) and 4 Cs (3 at 3.64 to 3.90 and 1 at 4.41 Å)", "Se2": "1 P at 2.21 Å, 1 Sn at 2.85 Å (P–Se–Sn 84°) and 4 Cs at 3.73 to 4.31 Å", "Se3": "1 P at 2.15 Å and 3 Cs (1 at 3.61, 1 at 3.79 and 1 at 3.87 Å)", "Se4 and Se6": "1 P at 2.18 to 2.22 Å, 1 Sn at 2.76 to 3.05 Å (P–Se–Sn 80 to 86°) and 3 Cs at 3.72 to 3.90 Å", "Se5": "1 P at 2.15 Å, 1 Sn at 3.43 Å and 3 Cs (1 at 3.61, 1 at 3.80 and 1 at 4.32 Å)"}, "shortest_distances_of_other_pairs_Å": {"Sn–P": 3.43, "Cs–P": 3.84}, "lowest_mixture_of_other_formulas": [{"formula": "Cs4P2Se6", "space_group": "P2_1/c", "share_of_atoms": 0.364, "formation_energy_eV_per_atom": -1.017, "structure_is_from": "OQMD"}, {"formula": "Cs3SnP3Se11", "space_group": "P2_1/c", "share_of_atoms": 0.364, "formation_energy_eV_per_atom": -0.654, "structure_is_by_analogy": true}, {"formula": "SnSe2", "space_group": "P-3m1", "share_of_atoms": 0.212, "formation_energy_eV_per_atom": -0.443, "structure_is_from": "the Materials Project"}, {"formula": "P", "share_of_atoms": 0.061}], "energy_above_that_mixture_meV_per_atom": -17}, "measured": ["Measured at 293 K: a = 10.230 Å, b = 12.990 Å, c = 10.950 Å and β = 94.53° (Haynes et al., Journal of the American Chemical Society, 2017; COD 4131436). The relaxed volume is 0.2% smaller. In the measured cell, the relaxed fractional coordinates put every atom within 0.22 Å of its measured place. One Cs atom's nearest Sn in the measured crystal lies at 4.40 Å, and in the relaxed one those two lie 4.20 Å apart. Either the calculation or the measurement may be at fault, since published coordinates are often much less sure than the cell.", "Measured: band gap 2.06 eV (monoclinic).", "Measured on Cs2SnP2Se6 (monoclinic): density 4.277 g/cm³ (100 K, calculated from X-ray cell).", "Measured: volume 32.97 Å³/atom (293 K, diffraction)."], "notes_on_the_results": {"notes": ["Through its 5 Se, Sn shares edges with 2 P, and a corner with 1 P. Through its 3 Se, P1 shares an edge with 1 Sn. Through its 3 Se, P2 shares an edge with 1 Sn, and a corner with 1 Sn. That count leaves out Cs.", "The formation energy is relative to bcc Cs, grey Sn, black P (measured enthalpies usually start from red P or else from white P, which lies higher) and trigonal Se.", "The relaxed crystal is itself among the listed phases, and the Materials Project or the COD lists a sample in its space group.", "No moments survive from a start with parallel spins.", "The band gap is direct, at Γ. The valence bands are as high at a point near k = (0.08, 0, 0.15), to within 0.01 eV. Here k is in the reciprocal axes of the conventional cell."]}, "run_times": {"relaxation_and_ground_state": ["The learned potential PET-MAD, first guess at the structure, which DFT may not use (44 atoms): 12 s on 4 vCPUs (AMD EPYC).", "r²SCAN+rVV10 single point, 2 runs (44 atoms): 36 s (36 k-points) and 1.8 min (8 k-points, spin-polarised) on 16 vCPUs.", "r²SCAN+rVV10 single point (44 atoms, 4 k-points): 26 s on 4 vCPUs (AMD EPYC).", "r²SCAN+rVV10 relaxation (44 atoms, 8 k-points, 10 steps): 2.2 min on 16 vCPUs (Intel Xeon).", "r²SCAN+rVV10 single point with band energies, 3 runs (44 atoms, 8 k-points): from 33 s to 92 s (both of those: bands at 20 k-points) on 16 vCPUs, summing to 2.9 min.", "r²SCAN+rVV10+SOC single point with band energies (44 atoms, 4 k-points, bands at 12 k-points): 79 s on 16 vCPUs (AMD EPYC).", "Together these used 2.4 vCPU-hours."]}}